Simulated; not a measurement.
{"formula": "La3Al2Ge2", "space_group": "C2/m", "property": "electric field gradients and quadrupole couplings", "method": {"name": "r²SCAN", "program": "dft", "known_error": "In our tests on 74 crystals, 83 quadrupole couplings of various elements lay typically 10% from the measured ones, and within 25% four times in five, though small ones can be far off."}, "notes": ["The gradients are for atoms at rest. Vzz is the tensor's principal value of largest size. A coupling is the size of eQVzz/h, for the isotope's tabulated quadrupole moment Q (Stone, IAEA, INDC(NDS)-0833, 2021). A site's number counts its element's sites in the structure's order."], "caution": "Some of these results are doubtful; see the notes after them.", "structure": {"cell": {"a": 11.385, "b": 4.415, "c": 8.394, "beta": 117.83}, "sites": [["La", "2a", 0, 0, 0], ["La", "4i", 0.1594, 0, 0.6184], ["Al", "4i", 0.3098, 0, 0.07], ["Ge", "4i", 0.4552, 0, 0.6917]], "relaxed_in": "r²SCAN", "starting_structure": "a calculated one from the Alexandria database"}, "values": {"sites": {"La1": {"Vzz_1e21_V_per_m2": 2.98, "asymmetry": 0.97, "isotope": "139La", "quadrupole_coupling_size_MHz": 14.9, "highest_NQR_line_MHz": 2.86}, "La2": {"Vzz_1e21_V_per_m2": 15.8, "asymmetry": 0.1, "isotope": "139La", "quadrupole_coupling_size_MHz": 78.8, "highest_NQR_line_MHz": 16.9}, "Al": {"Vzz_1e21_V_per_m2": 0.54, "asymmetry": 0.12, "Vzz_axis": "at 67° to its shortest bond (to Ge)", "isotope": "27Al", "quadrupole_coupling_size_MHz": 1.92, "highest_NQR_line_MHz": 0.573}, "Ge": {"Vzz_1e21_V_per_m2": 4.38, "asymmetry": 0.29, "isotope": "73Ge", "quadrupole_coupling_size_MHz": 20.7, "highest_NQR_line_MHz": 3.43}}}, "ground_state": {"method": "r²SCAN", "program": "dft", "energy_above_hull_meV_per_atom": 50, "magnetic_order": "none"}, "notes_on_the_results": {"notes": ["By Löwdin's projections, Al's p orbital along the axis of Vzz holds 0.82 electrons, and the two across it 0.75 each on average. These counts move charge from anions to cations, so they compare only between sites with like neighbours, and to about 0.03 electron. In our tests an imbalance of under 0.2 electron followed the gradient poorly.", "At La1, La2 and Ge, a coarser mesh of k-points may change the gradient by up to a quarter, or by 0.04 × 10²¹ V/m² where it is small.", "Where the asymmetry is near 1, Vzz's sign and axis say little.", "The remaining notes are on the crystal's structure and ground state.", "The crystal lies 50 meV per atom above another structure of this formula, one from our own calculations in space group Immm."]}, "run_times": {"this_property": ["r²SCAN single point with electric field gradients, 2 runs (7 atoms): 21 s (960 k-points) and 33 s (2,112 k-points) on 16 vCPUs (Intel Xeon).", "r²SCAN single point (7 atoms, 480 k-points): 12 s on 16 vCPUs (Intel Xeon).", "Together these used 18 vCPU-minutes."]}}